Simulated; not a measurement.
{"formula": "Mg2CrPd8", "space_group": "C2/m", "property": "Bader charges", "method": {"name": "r²SCAN, with Bader's analysis of the density", "program": "our DFT code", "known_error": "In our tests on over 100 crystals, our DFT code's and VASP's mean charges of an element differed by 0.01 e in the median, and by about 0.3 e at most, in perchlorates, where our DFT code's match a calculation with all the electrons."}, "notes": ["Sites are numbered by element in the order of the structure's list, and are given only where an element's atoms differ by 0.05 e or more.", "A Bader charge is not an oxidation state: in a salt it's usually smaller, and in an alloy it also counts how the atoms share the space.", "Our own script averages the atoms' charges, and gives any maximum of the density on a bond between two like atoms of a non-metal or metalloid to those atoms.", "Electrons between the atoms, as in an electride, count as an atom's unless the density has a maximum there.", "The remaining notes are on the crystal's structure and ground state.", "r²SCAN puts the magnetic metals Cr, Fe and Co too low in energy beside many of their compounds, so one that has been made can seem unstable, most of all where that element is among its competing phases.", "r²SCAN can give a metal moments that are too large, or that the real one lacks, and can choose the wrong order."], "structure": {"cell": {"a": 13.99, "b": 3.988, "c": 6.217, "beta": 106.49}, "sites": [["Mg", "4i", 0.2769, 0, 0.348], ["Cr", "2a", 0, 0, 0], ["Pd", "4i", 0.0944, 0, 0.4529], ["Pd", "4i", 0.179, 0, 0.912], ["Pd", "4i", 0.3612, 0, 0.8151], ["Pd", "4i", 0.4576, 0, 0.2724]], "relaxed_in": "r²SCAN", "starting_structure": "a calculated one from the Alexandria database"}, "values": {"mean_charges_e": {"Mg": 1.6, "Cr": 1.0, "Pd": -0.52}, "charges_of_unlike_sites_e": {"Pd1": -0.6, "Pd2": -0.54, "Pd3": -0.62, "Pd4": -0.34}, "mean_basin_volumes_Å3": {"Mg": 5.4, "Cr": 11.0, "Pd": 18.1}}, "ground_state": {"method": "r²SCAN", "program": "our DFT code", "energy_above_hull_meV_per_atom": 29, "magnetic_order": "antiferromagnetic"}, "run_times": {"this_property": ["Our DFT code, r²SCAN single point with Bader charges (22 atoms, 288 k-points, spin-polarised): 2.3 min on 16 vCPUs (AMD EPYC)."]}}